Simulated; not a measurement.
{"what": "The passage of one Na atom through monolayer 1T-PtS₂ with no defect.", "series": ["Metals through monolayer 1T-PtS₂ with no defect (the metal changes)", "Na through openings in monolayer 1T-PtS₂ (the opening changes)", "Na through sheets with no defect (the sheet changes)"], "method": "Plane-wave PAW DFT in our DFT code, with a smooth cutoff about 570 eV, Gaussian smearing of 0.01 eV, a dipole correction and a search for lower electronic states at each minimum and top. Structures, and every value that names no other method, are from r²SCAN+rVV10 on Γ alone, at its own lattice constant. The values of HSE06+rVV10, rev-vdW-DF2, RPBE are single points at those structures, and not their own minima or saddles. HSE06's rVV10 has our DFT code's own fitted damping. RPBE has no dispersion. Each value under energies includes the change that r²SCAN+rVV10 gave on a Γ-centred 3×3 k-mesh. The periodic cell is neutral, with one guest, and the sheet free-standing, with no substrate, metal film or field. Energies are static, with no zero-point or thermal terms, and with collinear spin and no spin–orbit coupling.", "search": "The learned potential PET-MAD-S 1.6 proposed the structures: it dropped the atom on up to ten spots of each face (or of one, where they're alike) and put it at 16 random places in the sheet, all within 2.4 Å of the cell's middle, and relaxed 14 ways through, of which 3 had their minima relaxed in DFT. The minima and tops given here were then relaxed in r²SCAN+rVV10, with every atom free and the cell fixed, the tops by a climbing elastic band. The atom was also dropped on any of the usual sites that those lacked in r²SCAN+rVV10 itself. The path is the lowest over all those hops, which may be joined through copies by symmetry. Hops that looked far lower than the highest weren't climbed. No path was tried on which the atom stays behind in place of one of the sheet's, so a lower route may exist. The landings and the path were chosen on the coarser k-mesh. In choosing the deepest minimum, one more within 0.15 eV of the lowest was also compared on the finer one.", "lab_check": "The barriers are unchecked, as we found no measured one for a metal's passage through a known opening. Against related measurements, mostly on supported sheets or bulk crystals, r²SCAN+rVV10 missed two of our marks. Taking a top under the free atom's energy plus 0.3 eV as passable, it gave 4 of 5 reported outcomes (3 of them inferred with DFT's help), but not the only one that was blocked, Au at bilayer silica. For K on graphene it gave a binding 46% (0.46 eV) stronger, and a height just over 7% lower, than those on graphite, against marks of 25% and 7%. It met our marks on 6 bond lengths in graphene's holes (1.2% off on average; 4 are EXAFS fits of N-doped carbon powders) and on adatoms' sites and magnetism (5 of 6 right, but not Co's site).", "known_errors": "The search can miss a lower path or minimum. A second one, with other random starts and twice the effort, moved 5 of 58 random cases' barriers by over 0.1 eV: one down by 0.4 eV (53%), and four up by 8 to 14%. Another learned potential led DFT to a barrier over 0.1 eV lower in 2 of 27 (by 4 to 5%), and to such a deeper minimum in 1 of 28 (by 7% of its binding). Cells about twice as large moved 10 barriers by 0.05 eV on average (1.5% of their mean, but 45% of the smallest), and their binding energies by up to 7%, though the cases that depend most on the k-mesh weren't among them. In 4 cases VASP, on the same structures, differed by up to 0.02 eV in the barrier (at most 8%) and up to 0.13 eV in the binding energy (29% of that one).", "definitions": "A minimum counts if the guest has pulled none of the sheet's atoms from its place, or else only where no other was found. A landing is the lowest such one that an atom dropped from that side relaxed into, which can lie within the sheet, or at which the proposed paths stopped at over 1.8 Å from the middle on that side, if the way from there has the same top. A barrier is the path's top over that landing, so it leaves out the energy to get away again afterwards. The binding energy is the free atom's and the empty sheet's, less that of the deepest minimum that counts, which needn't lie on the path. A height is over the sheet's middle plane, as that lies about the atom. The solid metal is bcc Na.", "empty_sheet": {"cell": "Pt16S32", "unstrained_lattice_constant_A": 3.524, "faces_are_alike": true, "widest_straight_channel_radius_to_the_nuclei_A": 1.16, "cell_moment_muB": {"r²SCAN+rVV10": 0.0, "HSE06+rVV10": 0.0, "rev-vdW-DF2": 0.0, "RPBE": 0.0}, "highest_filled_and_lowest_empty_level_from_the_upper_vacuum_eV": {"r²SCAN+rVV10": [-6.82, -4.58], "HSE06+rVV10": [-7.11, -4.36]}}, "free_atom_moment_muB": {"r²SCAN+rVV10": 1.0, "HSE06+rVV10": 1.0, "rev-vdW-DF2": 1.0, "RPBE": 1.0}, "energies": {"barrier_from_above_eV": {"r²SCAN+rVV10": 4.88, "HSE06+rVV10": 4.92, "rev-vdW-DF2": 4.61, "RPBE": 4.59}, "binding_energy_eV": {"r²SCAN+rVV10": 1.91, "HSE06+rVV10": 1.75, "rev-vdW-DF2": 1.69, "RPBE": 1.42}, "top_over_the_free_atom_eV": {"r²SCAN+rVV10": 2.98, "HSE06+rVV10": 3.17, "rev-vdW-DF2": 2.92, "RPBE": 3.17}, "deepest_minimum_over_the_solid_metal_eV": {"r²SCAN+rVV10": -0.77}, "top_over_the_solid_metal_eV": {"r²SCAN+rVV10": 4.11}}, "agreement": {"barrier_from_above": "The 4 functionals span 0.33 eV (7% of r²SCAN+rVV10's value), and agree on the sign.", "binding_energy": "The 4 functionals span 0.49 eV (26% of r²SCAN+rVV10's value), and agree on the sign.", "top_over_the_free_atom": "The 4 functionals span 0.25 eV (8% of r²SCAN+rVV10's value), and agree on the sign."}, "rates": {"about": "log₁₀ of the passages a second of an atom at the upper landing, by Arrhenius's law with an assumed, and not calculated, attempt frequency of 10¹³ per second. It leaves out getting away on the far side, and the atom's leaving by easier ways.", "at_100_C": {"r²SCAN+rVV10": -52.9, "HSE06+rVV10": -53.4, "rev-vdW-DF2": -49.3, "RPBE": -49.0, "spread_in_decades": 4.5}, "at_400_C": {"r²SCAN+rVV10": -23.5, "HSE06+rVV10": -23.8, "rev-vdW-DF2": -21.5, "RPBE": -21.4, "spread_in_decades": 2.5}}, "landing_from_above": {"height_A": 3.21, "nearest_neighbours_A": {"S": [2.78, 2.78, 2.78]}, "guest_hirshfeld_moment_muB": 0.04, "guest_bader_charge_e": 0.89, "largest_move_of_a_sheet_atom_A": 0.06, "cell_moment_muB": {"r²SCAN+rVV10": 1.0, "HSE06+rVV10": 1.0, "rev-vdW-DF2": 1.0, "RPBE": 1.0}, "about_the_moments": "On the finer k-mesh r²SCAN+rVV10 gives the cell 0.78 μB, so these moments, and the splitting of any levels, come partly from the coarser one.", "highest_filled_and_lowest_empty_level_from_the_upper_vacuum_eV": {"r²SCAN+rVV10": [-4.02, -3.7], "HSE06+rVV10": [-4.17, -3.51]}}, "top_of_the_path": {"height_A": -0.92, "nearest_neighbours_A": {"S": [2.39, 2.56, 2.64, 2.87], "Pt": [2.46, 2.72, 2.88]}, "guest_hirshfeld_moment_muB": 0.01, "guest_bader_charge_e": 0.81, "sheet_bonds_opened": ["Pt–S from 2.39 to 4.07 Å", "Pt–S from 2.39 to 4.23 Å", "Pt–S from 2.39 to 4.37 Å"], "largest_move_of_a_sheet_atom_A": 2.14, "cell_moment_muB": {"r²SCAN+rVV10": 1.0, "HSE06+rVV10": 1.0, "rev-vdW-DF2": 1.0, "RPBE": 1.0}, "highest_filled_and_lowest_empty_level_from_the_upper_vacuum_eV": {"r²SCAN+rVV10": [-5.95, -5.64], "HSE06+rVV10": [-6.3, -5.52]}, "energy_of_bending_the_sheet_alone_eV": 5.65}, "path": {"about": "From above to below, in r²SCAN+rVV10, without the finer mesh. Energies count from the landing from above, and the images' include the smearing's entropy.", "steps": [{"minimum_eV": 0.0, "height_A": 3.21, "nearest_neighbours_A": {"S": [2.78, 2.78, 2.78]}}, {"hop": "not climbed, as it looked far lower than the highest"}, {"minimum_eV": 0.1, "height_A": 3.2, "nearest_neighbours_A": {"S": [2.79, 2.8, 2.81], "Pt": [3.21]}}, {"hop": "climbed", "top_eV": 4.92, "images_height_A": [3.2, 2.73, 1.88, 1.03, -0.01, -0.92, -2.21, -2.74, -3.21], "images_eV": [0.1, 1.0, 2.34, 3.42, 4.42, 4.92, 4.07, 2.02, 0.0], "images_cell_moment_muB": [1.0, 1.0, 1.0, 1.0, 1.0, 1.0, 1.0, 1.0, 1.0]}, {"minimum_eV": 0.0, "height_A": -3.21, "nearest_neighbours_A": {"S": [2.78, 2.78, 2.78]}}], "higher_paths_tops_eV": [5.53]}, "structures": {"about": "Cartesian positions in Å, from r²SCAN+rVV10, of the guest and of 24 of the sheet's atoms about its way.", "cell": [[14.094, 0.0, 0.0], [-7.047, 12.206, 0.0], [0.0, 0.0, 16.0]], "empty": ["Pt -0.88 1.53 0.00", "S 0.88 0.51 1.25", "S -0.88 -0.51 -1.25", "S -0.88 3.56 1.25", "S -2.64 2.54 -1.25", "Pt 2.64 -4.58 0.00", "Pt 0.88 -1.53 0.00", "S 2.64 -2.54 1.25", "S 0.88 -3.56 -1.25", "Pt 2.64 1.53 0.00", "S 4.40 0.51 1.25", "S 2.64 -0.51 -1.25", "S 0.88 2.54 -1.25", "Pt 4.40 -1.53 0.00", "S -2.64 -5.59 1.25", "S -4.40 -2.54 1.25", "Pt -4.40 1.53 0.00", "S -2.64 0.51 1.25", "S -4.40 -0.51 -1.25", "Pt -0.88 -4.58 0.00", "S 0.88 -5.59 1.25", "Pt -2.64 -1.53 0.00", "S -0.88 -2.54 1.25", "S -2.64 -3.56 -1.25"], "landing_from_above": ["Na -0.88 -0.51 3.22", "Pt -0.88 1.53 0.00", "S 0.85 0.49 1.28", "S -0.88 -0.51 -1.25", "S -0.88 3.56 1.25", "S -2.63 2.54 -1.24", "Pt 2.64 -4.58 0.00", "Pt 0.88 -1.53 0.00", "S 2.64 -2.54 1.25", "S 0.88 -3.55 -1.24", "Pt 2.65 1.53 -0.01", "S 4.41 0.52 1.24", "S 2.63 -0.51 -1.24", "S 0.87 2.54 -1.24", "Pt 4.41 -1.52 0.00", "S -2.64 -5.60 1.24", "S -4.40 -2.54 1.25", "Pt -4.42 1.53 -0.01", "S -2.61 0.49 1.28", "S -4.40 -0.51 -1.24", "Pt -0.88 -4.59 -0.01", "S 0.88 -5.60 1.24", "Pt -2.64 -1.53 0.00", "S -0.88 -2.51 1.28", "S -2.64 -3.55 -1.24"], "top_of_the_path": ["Na -0.34 -1.94 -1.02", "Pt -0.94 1.55 0.04", "S 0.84 0.52 1.15", "S -1.65 -0.02 -1.57", "S -0.84 3.54 1.41", "S -2.71 2.62 -1.09", "Pt 2.67 -4.65 -0.08", "Pt 2.02 -2.11 -1.71", "S 2.40 -2.37 0.51", "S 0.93 -4.16 -1.68", "Pt 2.62 1.50 -0.05", "S 4.36 0.47 1.22", "S 3.16 -0.18 -1.68", "S 0.83 2.57 -1.22", "Pt 4.50 -1.50 -0.10", "S -2.60 -5.55 1.34", "S -4.42 -2.57 1.42", "Pt -4.45 1.56 0.14", "S -2.68 0.53 1.35", "S -4.52 -0.46 -1.12", "Pt -0.90 -4.57 0.00", "S 0.90 -5.53 1.24", "Pt -2.78 -1.47 0.07", "S -1.06 -2.58 1.35", "S -2.72 -3.53 -1.18"]}, "run_times": ["relaxation with r²SCAN+rVV10 in our DFT code (3 atoms): 8 s on 8 vCPUs (AMD EPYC).", "starting structures, relaxed by the learned potential PET-MAD-S 1.6 (48 atoms): 29 s on 4 vCPUs (AMD EPYC).", "r²SCAN+rVV10 relaxations in our DFT code, with searches for lower electronic states, 7 runs (48 to 49 atoms): 41 to 221 s each on 16 vCPUs (AMD EPYC, Intel Xeon).", "a search for resting places and paths, by the learned potential PET-MAD-S 1.6 (49 atoms): 461 s on 8 vCPUs (Intel Xeon).", "r²SCAN+rVV10 climbing elastic band in our DFT code, with a search for lower electronic states at its top, 3 runs (49 atoms): 580 to 1,068 s each on 16 vCPUs (AMD EPYC).", "single points in our DFT code, with searches for lower electronic states, by r²SCAN+rVV10, rev-vdW-DF2, RPBE, 5 runs (1 to 49 atoms): 69 to 825 s each on 16 vCPUs (AMD EPYC, AMD EPYC 9755).", "HSE06+rVV10 single point in our DFT code, started from r²SCAN+rVV10's, with searches for lower electronic states, 3 runs (1 to 49 atoms): 11 to 23 s each on one H200.", "single points in our DFT code, with searches for lower electronic states, by r²SCAN+rVV10 (48 atoms): 343 s on 16 vCPUs (Intel Xeon).", "HSE06+rVV10 single point in our DFT code, started from r²SCAN+rVV10's, with searches for lower electronic states (48 atoms): 26 s on one H100.", "r²SCAN+rVV10 relaxation of the solid metal in our DFT code (1 atoms): 19 s on 8 vCPUs (AMD EPYC)."]}